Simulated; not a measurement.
{"formula": "BN", "space_group": "P6_3/mmc", "property": "point defect", "of": {"defect": "interstitial W"}, "method": {"name": "HSE06 supercell at one k-point, with the atoms relaxed from where r²SCAN+rVV10 left them after a search in PBEsol, and corrected for its size", "program": "VASP 6.6.1, with our DFT code for the band gap and the permittivities, and pydefect 0.10.1 for the correction", "known_error": "Twelve levels of V to Ni in five semiconductors, none an oxide or halide, lay 0.2 eV too near the valence band on average and up to 0.75; those tests had no relaxation in the hybrid and no 4d or 5d guest. This method failed a later check on impurities of many sorts, though it would have passed without the cases in Ge. It missed 11 of 52 measured levels, and we allowed at most a fifth. With each missed one put at a band edge, it was off by 17% of the gap on average, and a guess of mid-gap by 24%. That leaves out 54 more, which it hadn't settled or hadn't been run for. Of the 33 in hosts other than Ge it missed 2, and was off by 9%, against that guess's 24%."}, "notes": ["Charges from +4 to −2 were calculated, in a supercell of 96 atoms whose images lie 9.9 Å apart. There, at one mean-value k-point, away from Γ, VASP relaxed 18 defect structures with PBEsol, and then, with r²SCAN+rVV10, the best at each charge that the defect held. A relaxation stops, often at its first step in the second functional, once it is predicted to gain under 4 meV more in the first or 8 meV in the second, and that gain is counted. One that runs out of steps may have up to 50 meV left. The size correction (after Kumagai and Oba) uses a static permittivity of 3.2 to 6.3 by axis.", "Each charge's spin was chosen at a k-point that splits degenerate levels, and in PBEsol unless another came close there, so a higher one may be the true one. Only its likeliest places were calculated, so a lower one may have been missed. Only the nearest neighbours are listed, so longer bonds may be left out.", "Spin–orbit coupling is left out, though it is strong in the 5d shell of W, so any level or spin that involves that shell is less sure.", "The remaining notes are on the crystal's structure and ground state.", "The gap in r²SCAN+rVV10 is typically 20 to 30% too narrow, by our tests."], "caution": "Some of these results are doubtful; see the notes after them.", "structure": {"cell": {"a": 2.501, "c": 6.526}, "sites": [["B", "2c", "1/3", "2/3", 0.25], ["N", "2d", "1/3", "2/3", 0.75]], "relaxed_in": "r²SCAN+rVV10", "starting_structure": "a measured one from the Crystallography Open Database"}, "values": {"stable_charges": null, "transition_levels": null}, "ground_state": {"method": "r²SCAN+rVV10", "program": "our DFT code", "energy_above_hull_meV_per_atom": 0, "magnetic_order": "none"}, "notes_on_the_results": {"notes": ["The defect's levels aren't settled, since at a charge of −2 the whole cell rearranged. Started from the same rearrangement, the perfect supercell gains nothing that matters in PBEsol, so the rearrangement is the defect's own, and reaches too far for this cell. The study goes on without counting those runs of the defect, so none of the numbers below is settled. That leaves no calculated state at a charge of −2, though one there may be stable. It may lie far lower, so any formation energy below may be far too high, and any charge beyond those that were calculated is a guess.", "VASP then relaxed the perfect cell and eight of the defect's structures in HSE06, on the same lattice but without dispersion forces. The perfect cell's atoms hardly moved. The valence-band top is the perfect cell's highest level, moved by r²SCAN's step from its k-point to the true top, and the gap of 5.5 eV is HSE06's by our DFT code.", "As the Fermi level rises through the gap, the defect's charge goes from +2 to +1, then 0. (+2/+1) lies 1.19 eV above the valence-band top and 4.33 eV below the conduction-band bottom. (+1/0) lies 2.76 eV above the valence-band top and 2.76 eV below the conduction-band bottom.", "Counting from the valence-band top, the study from r²SCAN+rVV10's energies, in the same gap, has (+3/+2) at 0.03 eV; (+2/+1) at 1.24 eV; (+1/0) at 2.72 eV.", "At a charge of +2, with two unpaired electrons and 90% of the atoms' spin on one W, it has 6 N at 2.25 to 2.28 Å and 6 B at 2.32 to 2.41 Å. At a charge of +1, with one unpaired electron and 91% of the atoms' spin on one W, it has 6 N at 2.26 Å and 6 B at 2.31 Å. At a charge of 0, it has 6 N at 2.29 Å and 6 B at 2.29 Å.", "The defect's own relaxation in HSE06 gained 0.02 eV at +4, 0.04 eV at +3, 0.02 eV at +2, 0.01 eV at +1, 0.06 eV at 0 and 0.04 eV at −1.", "At a charge of 0 the defect can capture a hole from the valence-band top, which frees 2.76 eV. Its luminescence isn't settled, since its levels aren't, so these numbers are only for information. The atoms then move, by 0.6 amu^½ Å in mass-weighted distance, and give 0.30 eV to phonons, so the emission peaks at 2.46 eV. Of that relaxation, 0.13 eV is the correction for the cell's size, mostly for the ions' polarisation beyond it. The motion and its forces are only those within the cell. By the forces that set off that motion, the phonons' mean energy is 129 meV, and so the Huang–Rhys factor is 2.3. That makes the band 0.46 eV wide at half its height in the cold, and 0.47 eV at 300 K. The two states' parabolas cross 5.0 eV up, which is the classical barrier to capture without light. Any error in HSE06's gap passes into these energies.", "At a charge of −2 at least one starting structure didn't settle, or rearranged the whole cell, and is left out. Where W has a partly filled d or f shell, its levels are less sure, since its starting structures and spins come from semilocal functionals, and a hybrid too can misplace such a shell.", "These further numbers aren't settled. A state at a charge of −2 isn't counted, since the whole cell rearranged before the hybrid's own relaxation. If it is counted, then by HSE06's own states, at +4, +3, +2, +1, 0, −1 and −2, the uncounted state at a charge of −2 misses being stable by 0.73 eV.", "No functional gave this defect settled charges or levels, so there are none to compare. The defect wasn't calculated in DD-RSH-CAM.", "Across a series of dopants between the atoms in this crystal, r²SCAN+rVV10, HSE06 and DD-RSH-CAM agree on the trend of the levels that all three give as values. Among 7 dopants, 41 pairs of those levels have the same charges and lie at least 5% of the gap apart in some functional, and all three put 41 of these pairs in the same order. That leaves out any level that one of them doesn't settle, on which they may agree less. On whether a dopant can turn positive, negative, both or neither anywhere in the gap, they agree for 7 of the 7 whose stable charges all three give."]}, "run_times": {"this_property": ["Our DFT code, r²SCAN single point, 2 runs (4 atoms): 3 s (324 k-points) and 7 s (1,350 k-points) on 4 vCPUs.", "Our DFT code, r²SCAN single point with band energies, 4 runs (4 atoms): from 2 s (720 k-points, bands at 4 k-points) to 4 s (324 k-points, bands at 140 k-points) on 4 vCPUs, summing to 12 s.", "Our DFT code, HSE06 single point with band energies (4 atoms, 192 k-points, bands at 6 k-points): 12 s on 16 vCPUs (AMD EPYC).", "Our DFT code, r²SCAN DFPT Γ-point phonons, permittivity and Born charges with their ground state (4 atoms, 324 k-points, further k-points of its own for the field's response): 8 s on 4 vCPUs (Intel Xeon 6975P-C).", "pydefect, finite-size charge corrections, 33 runs: 2 to 4 s each on 4 vCPUs (AMD EPYC), summing to 97 s.", "Its runs, timed or not, include those on the perfect crystal, and the semilocal search for the defect's structures."]}}